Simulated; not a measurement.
{"formula": "Ti4MnCo3", "space_group": "P4/mmm", "property": "electric field gradients and quadrupole couplings", "method": {"name": "r²SCAN", "program": "dft", "known_error": "In our tests on 74 crystals, none a known magnet or with a U, 83 quadrupole couplings lay typically 10% from the measured ones, but small ones can be far off, and in four salts with nearly degenerate d orbitals Fe's Mössbauer splittings were mostly 1.6 to 3 times too large."}, "notes": ["The gradients are for atoms at rest. Vzz is the tensor's principal value of largest size. A coupling is the size of eQVzz/h, for the isotope's tabulated quadrupole moment Q (Stone, IAEA, INDC(NDS)-0833, 2021). A site's number counts its element's sites in the structure's order.", "The gradients are those of the magnetic state, whose order, uneven filling of the orbitals or slight distortion can give a site a gradient or an asymmetry that the structure's symmetry forbids. Where it makes a site's atoms differ, the largest is given. An NQR line leaves out the hyperfine field of that order, which would split it.", "The remaining notes are on the crystal's structure and ground state.", "r²SCAN can give a metal moments that are too large, or that the real one lacks, and can choose the wrong order."], "caution": "Some of these results are doubtful; see the notes after them.", "values": {"sites": {"Ti1": {"Vzz_1e21_V_per_m2": 0.36, "asymmetry": 0.0, "isotope": "49Ti", "quadrupole_coupling_size_MHz": 2.16, "highest_NQR_line_MHz": 0.462}, "Ti2": {"Vzz_1e21_V_per_m2": 0.12, "asymmetry": 0.0, "isotope": "49Ti", "quadrupole_coupling_size_MHz": 0.716, "highest_NQR_line_MHz": 0.153}, "Mn": {"Vzz_1e21_V_per_m2": 2.23, "asymmetry": 0.0, "isotope": "55Mn", "quadrupole_coupling_size_MHz": 17.8, "highest_NQR_line_MHz": 5.34}, "Co1": {"Vzz_1e21_V_per_m2": 0.05, "asymmetry": 0.0, "Vzz_axis": "along c", "isotope": "59Co", "quadrupole_coupling_size_MHz": 0.521, "highest_NQR_line_MHz": 0.112}, "Co2": {"Vzz_1e21_V_per_m2": -1.57, "asymmetry": 0.0, "Vzz_axis": "along c", "isotope": "59Co", "quadrupole_coupling_size_MHz": 16.0, "highest_NQR_line_MHz": 3.43}}}, "structure": {"cell": {"a": 2.974, "c": 11.937}, "sites": [["Ti", "2g", 0, 0, 0.12], ["Ti", "2g", 0, 0, 0.3734], ["Mn", "1c", 0.5, 0.5, 0], ["Co", "1d", 0.5, 0.5, 0.5], ["Co", "2h", 0.5, 0.5, 0.251]], "relaxed_in": "r²SCAN", "starting_structure": "a calculated one from the Alexandria database"}, "ground_state": {"method": "r²SCAN", "program": "dft", "energy_above_hull_meV_per_atom": 0, "magnetic_order": "ferromagnetic"}, "notes_on_the_results": {"notes": ["At Co1, a coarser mesh of k-points changes the gradient by 63%.", "By Löwdin's projections, Co1's d orbitals hold 7.79 electrons, and dxy + dx²−y² − (dxz + dyz)/2 − dz² is 0.00, with z along the axis of Vzz; Co2's d orbitals hold 7.82 electrons, and dxy + dx²−y² − (dxz + dyz)/2 − dz² is 0.00, with z along the axis of Vzz. These counts move charge from anions to cations, so they compare only between sites with like neighbours, and to about 0.03 electron. A positive imbalance makes Vzz more positive, but uneven p orbitals, which aren't counted, often outweigh it.", "At Ti1, Ti2 and Mn, a coarser mesh of k-points may change the gradient by up to a quarter, or by 0.04 × 10²¹ V/m² where it is small."]}, "run_times": {"this_property": ["r²SCAN single point with electric field gradients, 2 runs (8 atoms, spin-polarised): 48 s (1,800 k-points) and 87 s (3,920 k-points) on 16 vCPUs (AMD EPYC).", "r²SCAN single point (8 atoms, 864 k-points, spin-polarised): 1.8 min on 4 vCPUs (AMD EPYC).", "Together these used 43 vCPU-minutes."]}}